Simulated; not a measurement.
{"formula": "Ca6N3H2", "space_group": "C2/m", "property": "electric field gradients and quadrupole couplings", "method": {"name": "r²SCAN", "program": "dft", "known_error": "In our tests on 74 crystals, none a known magnet or with a U, 83 quadrupole couplings lay typically 10% from the measured ones, but small ones can be far off, and in four salts with nearly degenerate d orbitals Fe's Mössbauer splittings were mostly 1.6 to 3 times too large."}, "notes": ["The gradients are for atoms at rest. Vzz is the tensor's principal value of largest size. A coupling is the size of eQVzz/h, for the isotope's tabulated quadrupole moment Q (Stone, IAEA, INDC(NDS)-0833, 2021). A site's number counts its element's sites in the structure's order.", "The gradients are those of the magnetic state, whose order, uneven filling of the orbitals or slight distortion can give a site a gradient or an asymmetry that the structure's symmetry forbids. Where it makes a site's atoms differ, the largest is given. An NQR line leaves out the hyperfine field of that order, which would split it.", "Our tests had no ²H, and no ¹⁴N in a molecule. Where water or a CH₃, NH₃ or NH₄ group turns, a measured coupling is an average, and can be far smaller.", "The remaining notes are on the crystal's structure and ground state.", "r²SCAN can choose the wrong magnetic order, or give one to a crystal that really has none."], "caution": "The crystal's structure or ground state is in some doubt; see the notes after the results.", "structure": {"cell": {"a": 6.195, "b": 10.729, "c": 6.252, "beta": 109.28}, "sites": [["Ca", "4i", 0.2597, 0, 0.7924], ["Ca", "8j", 0.2347, 0.169, 0.2113], ["N", "2a", 0, 0, 0], ["N", "4g", 0, 0.3332, 0], ["H", "4h", 0, 0.1674, 0.5]], "relaxed_in": "r²SCAN", "starting_structure": "a calculated one from the Alexandria database"}, "values": {"sites": {"Ca1": {"Vzz_1e21_V_per_m2": 2.56, "asymmetry": 0.12, "isotope": "43Ca", "quadrupole_coupling_size_MHz": 2.52, "highest_NQR_line_MHz": 0.539}, "Ca2": {"Vzz_1e21_V_per_m2": 2.31, "asymmetry": 0.12, "isotope": "43Ca", "quadrupole_coupling_size_MHz": 2.28, "highest_NQR_line_MHz": 0.487}, "N1": {"Vzz_1e21_V_per_m2": 1.79, "asymmetry": 0.15, "Vzz_axis": "at 69° to its shortest bond (to Ca)", "isotope": "14N", "quadrupole_coupling_size_MHz": 0.886, "highest_NQR_line_MHz": 0.697}, "N2": {"Vzz_1e21_V_per_m2": 1.73, "asymmetry": 0.05, "Vzz_axis": "at 61° to its shortest bond (to Ca)", "isotope": "14N", "quadrupole_coupling_size_MHz": 0.854, "highest_NQR_line_MHz": 0.65}, "H": {"Vzz_1e21_V_per_m2": 0.04, "asymmetry": 0.1, "isotope": "2H", "quadrupole_coupling_size_MHz": 0.0028, "highest_NQR_line_MHz": 0.0022}}}, "ground_state": {"method": "r²SCAN", "program": "dft", "energy_above_hull_meV_per_atom": 18, "magnetic_order": "ferromagnetic", "kind_of_order_is_decided_in_this_method": false}, "notes_on_the_results": {"notes": ["By Löwdin's projections, N1's p orbital along the axis of Vzz holds 1.42 electrons, and the two across it 1.46 each on average; N2's p orbital along the axis of Vzz holds 1.43 electrons, and the two across it 1.46 each on average. These counts move charge from anions to cations, so they compare only between sites with like neighbours, and to about 0.03 electron. So small an imbalance says little about the gradient.", "The remaining notes are on the crystal's structure and ground state.", "The magnetic order is undecided, since no order with opposed spins was tried.", "Where a spin is spread over several atoms, as here, the gap in r²SCAN was typically about half of HSE06's in our tests."]}, "run_times": {"this_property": ["r²SCAN single point with electric field gradients (11 atoms, 6×6×6 k-mesh, spin-polarised): 8 s on 16 vCPUs (AMD EPYC).", "r²SCAN single point (11 atoms, 6×6×6 k-mesh, spin-polarised): 10 s on 16 vCPUs (AMD EPYC).", "Together these used 4.8 vCPU-minutes."]}}